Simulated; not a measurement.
{"material": "amorphous Zn₅₅Si₃₀Ga₁₅ oxide", "nominal_atomic_percent": {"Ga": 6.32, "O": 57.89, "Si": 12.63, "Zn": 23.16}, "how_its_cells_were_made": "The learned potential PET-MAD-S 1.6 cooled 6 melts of about 97 atoms (starting temperature 3400 to 4000 K) at 76 to 88 K/ps, with its pressure corrected to DFT's, to 45% of their starting temperature, and then to 300 K in a few ps. VASP, in r²SCAN+rVV10 without spin, then relaxed each glass's atoms and volume at 0 K. Springs kept the hot anions from pairing. So fast a quench leaves more disorder than a real glass has, and the composition may really crystallise or unmix.", "cell": "Number 5 of 6. One cell's values scatter about the glass's.", "atoms_in_the_cell": {"Ga": 6, "O": 55, "Si": 12, "Zn": 22}, "structure": {"method": "A learned potential's quench, last relaxed in r²SCAN+rVV10 by our DFT code.", "cubic_cell_side_angstrom": 10.429, "positions_angstrom": {"Ga": [[2.64, 6.43, 7.62], [7.42, 5.06, 10.15], [1.63, 9.48, 6.87], [8.8, 1.2, 0.83], [1.82, 2.34, 7.73], [8.52, 8.37, 2.45]], "O": [[10.26, 4.44, 5.57], [4.12, 3.93, 1.24], [0.34, 2.84, 8.69], [8.08, 1.13, 9.6], [7.57, 2.77, 6.66], [3.43, 7.46, 3.87], [8.47, 4.41, 8.86], [9.1, 6.4, 6.99], [9.5, 2.91, 0.7], [0.14, 0.55, 1.27], [4.8, 9.67, 9.26], [3.47, 2.52, 8.63], [4.97, 8.71, 5.62], [0.72, 6.85, 5.1], [2.21, 1.66, 2.78], [7.02, 0.75, 4.93], [0.45, 4.24, 3.06], [0.21, 8.21, 9.79], [5.97, 6.35, 10.32], [1.61, 8.64, 2.47], [5.61, 6.97, 7.76], [10.09, 2.08, 4.42], [3.13, 4.32, 4.03], [0.98, 5.71, 7.53], [2.55, 0.15, 0.52], [2.81, 8.21, 7.41], [0.57, 4.96, 10.36], [4.91, 3.26, 5.78], [9.38, 9.45, 3.65], [9.16, 6.65, 2.62], [8.36, 8.77, 8.56], [7.73, 8.6, 6.06], [5.58, 4.41, 8.75], [7.63, 0.94, 2.27], [5.48, 0.92, 0.77], [1.89, 0.51, 7.9], [6.79, 8.0, 3.0], [1.97, 10.03, 5.07], [5.09, 10.37, 3.1], [3.47, 5.43, 6.27], [8.61, 0.46, 6.99], [2.05, 6.09, 2.08], [5.97, 0.95, 7.48], [8.25, 3.98, 3.91], [1.68, 2.68, 0.52], [2.27, 2.86, 6.01], [8.51, 9.11, 0.75], [5.65, 2.62, 2.89], [8.63, 6.63, 10.18], [3.54, 5.91, 9.15], [6.83, 3.79, 0.86], [10.34, 8.97, 6.65], [3.94, 7.93, 1.32], [6.5, 5.84, 5.21], [5.8, 5.35, 2.69]], "Si": [[2.77, 7.5, 2.38], [8.81, 9.26, 7.05], [5.18, 5.98, 8.95], [3.47, 3.94, 5.55], [0.32, 3.37, 10.27], [5.96, 1.11, 2.33], [10.41, 5.92, 6.23], [9.82, 3.68, 4.19], [5.62, 3.95, 1.91], [7.24, 1.19, 6.47], [1.62, 1.23, 1.35], [9.02, 8.19, 9.93]], "Zn": [[6.74, 3.88, 5.23], [5.63, 7.05, 1.73], [7.58, 5.88, 3.51], [3.4, 0.54, 9.14], [9.89, 5.75, 8.86], [4.38, 9.75, 0.94], [6.55, 9.23, 4.57], [6.39, 0.35, 9.43], [3.75, 9.52, 4.35], [4.8, 8.82, 7.53], [1.71, 5.65, 4.01], [5.3, 2.82, 7.65], [1.51, 1.46, 4.59], [4.79, 6.74, 5.11], [0.55, 8.68, 4.28], [2.51, 3.67, 2.33], [0.95, 9.17, 0.74], [3.74, 3.95, 9.85], [8.58, 2.6, 8.44], [0.06, 5.72, 1.65], [8.73, 0.8, 3.94], [7.27, 6.8, 6.69]]}}, "density": {"method": "The volume that VASP's r²SCAN+rVV10 gave after the learned potential's quench.", "known_error": "It was 4% from the measured density (root mean square) in 45 oxide glasses and dense films.", "g_per_cm3": 4.5}, "thermal_conductivity": {"method": "Calculated by the harmonic theory of Allen and Feldman, in r²SCAN+rVV10 without spin, by our plane-wave PAW DFT code. That relaxed the cell's atoms again at its volume, to 0.003 eV/Å, and found its force constants by perturbation theory, at 500 eV and Γ. They were interpolated to 4×4×4 wavevectors, with the long-ranged forces of the Born charges. A mode's diffusivity sums its couplings to the others by the heat flux, and we gave that sum's delta function a Gaussian's standard deviation of 1.2 meV, which is four spacings of the lower half of the modes. The modes have Bose–Einstein statistics, and the structure is frozen at every temperature. Anharmonicity, the long free paths of sound waves, any electrons' heat and a film's interfaces are left out.", "known_error": "It usually reads low, and it failed its check on films. For about 55 bulk oxide glasses at room temperature, it gave a median 0.8 of the measured value, and 0.65 to 1.1 for eight in ten. About a quarter of those were measured as diffusivities, which we multiplied by our own heat capacities. For 19 oxide and nitride films the median was 0.8 too, but that range was 0.5 to 1.6, and it predicted the changes between one laboratory's films no better than assuming none. In–Zn and In–Ga–Zn oxides read 0.45 to 0.75, and no oxide of Hf or Zr could be checked. Other temperatures are nearly unchecked, and the cold values can be much lower still, as Si₃N₄'s was at 100 K.", "at_300_k_w_per_m_k": 0.685, "along_x_y_and_z_at_300_k_w_per_m_k": [0.687, 0.679, 0.689], "by_temperature_w_per_m_k": {"100 K": 0.408, "150 K": 0.524, "200 K": 0.598, "250 K": 0.649, "300 K": 0.685, "400 K": 0.733, "500 K": 0.761, "600 K": 0.779}}, "dielectric_response": {"method": "Perturbation theory in r²SCAN+rVV10 by our DFT code, on a shifted 2×2×2 mesh, with the ions' part from the harmonic modes at Γ. One soft mode can dominate that part in a cell.", "known_error": "These weren't themselves checked against measurements. In 356 oxide cells both constants were a median 2% above those of a method in VASP, whose static constant erred by about 25% against measured oxides. That one was 1.6 to 1.8 times too high for five of nine films with much La or Zr, and only 0.4 to 0.6 of the four highest measured constants, those of Nb₂O₅, SrTa₂O₆, LaLuO₃ and a bismuth borate.", "electronic_dielectric_constant": 3.23, "static_dielectric_constant": 10.4, "mean_born_charges_e": {"Ga": 2.84, "O": -1.85, "Si": 3.17, "Zn": 2.12}}, "run_times": ["r²SCAN+rVV10 relaxation, perturbation theory with a field and Allen–Feldman sums in our DFT code (95 atoms): 458 s on 16 vCPUs (AMD EPYC)."]}